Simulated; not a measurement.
{"formula": "FePd3Pt4", "space_group": "I4/mmm", "property": "electric field gradients and quadrupole couplings", "method": {"name": "r²SCAN", "program": "our DFT code", "known_error": "These runs use our DFT code's usual PAW data, as the ground state did."}, "notes": ["The gradients are for atoms at rest. Vzz is the tensor's principal value of largest size. A coupling is the size of eQVzz/h, for the isotope's tabulated quadrupole moment Q (Stone, IAEA, INDC(NDS)-0833, 2021). A site's number counts its element's sites in the structure's order.", "Spin–orbit coupling is left out, which can move the gradients at and beside Pt. In our tests it moved some heavy elements' by next to nothing, and Bi's in Bi₂Se₃ by over half.", "We haven't compared a gradient at Pt with measurement, so the known error doesn't cover it.", "The gradients are those of the magnetic state, whose order, uneven filling of the orbitals or slight distortion can give a site a gradient or an asymmetry that the structure's symmetry forbids. Where it makes a site's atoms differ, the largest is given. An NQR line leaves out the hyperfine field of that order, which would split it.", "The remaining notes are on the crystal's structure and ground state.", "r²SCAN puts the magnetic metals Cr, Fe and Co too low in energy beside many of their compounds, so one that has been made can seem unstable, most of all where that element is among its competing phases.", "r²SCAN can give a metal moments that are too large, or that the real one lacks, and can choose the wrong order."], "caution": "Some of these results are doubtful; see the notes after them.", "structure": {"cell": {"a": 3.897, "c": 15.632}, "sites": [["Fe", "2a", 0, 0, 0], ["Pd", "2b", 0, 0, 0.5], ["Pd", "4e", 0, 0, 0.2521], ["Pt", "8g", 0, 0.5, 0.1205]], "relaxed_in": "r²SCAN", "starting_structure": "a calculated one from the Alexandria database"}, "values": {"sites": {"Fe": {"Vzz_1e21_V_per_m2": -1.6, "asymmetry": 0.0}, "Pd1": {"Vzz_1e21_V_per_m2": -1.71, "asymmetry": 0.0, "isotope": "105Pd", "quadrupole_coupling_size_MHz": 27.3, "highest_NQR_line_MHz": 8.2}, "Pd2": {"Vzz_1e21_V_per_m2": -0.11, "asymmetry": 0.0, "isotope": "105Pd", "quadrupole_coupling_size_MHz": 1.78, "highest_NQR_line_MHz": 0.534}, "Pt": {"Vzz_1e21_V_per_m2": -2.19, "asymmetry": 0.91, "Vzz_axis": "at right angles to c"}}}, "ground_state": {"method": "r²SCAN", "program": "our DFT code", "energy_above_hull_meV_per_atom": 2, "magnetic_order": "ferromagnetic"}, "notes_on_the_results": {"notes": ["By Löwdin's projections in our DFT code, Pt's d orbitals hold 9.00 electrons, and dxy + dx²−y² − (dxz + dyz)/2 − dz² is +0.06, with z along the axis of Vzz. These counts move charge from anions to cations, so they compare only between sites with like neighbours, and to about 0.03 electron. A positive imbalance makes Vzz more positive, but uneven p orbitals, which aren't counted, often outweigh it.", "The gradient at Pd1, Pd2 and Pt is what is left of large parts that cancel. In our repeats of gradients over 0.3 × 10²¹ V/m² that passed our other checks, our DFT code's and VASP's sizes differed by over a quarter at 3 of 36 sites of Pd.", "At Fe, Pd1 and Pd2, a coarser mesh of k-points may change the gradient by up to a quarter, or by 0.04 × 10²¹ V/m² where it is small.", "Where the asymmetry is near 1, Vzz's sign and axis say little."]}, "run_times": {"this_property": ["Our DFT code, r²SCAN single point with electric field gradients (8 atoms, 3,456 k-points, spin-polarised): 58 s on 16 vCPUs (Intel Xeon).", "Our DFT code, r²SCAN single point with electric field gradients on a coarser k-mesh as a check (8 atoms, 1,600 k-points, spin-polarised): 87 s on 4 vCPUs (Intel Xeon).", "Our DFT code, r²SCAN single point (8 atoms, 784 k-points, spin-polarised): 90 s on 4 vCPUs (AMD EPYC).", "Together these used 27 vCPU-minutes."]}}